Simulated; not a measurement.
{"material": "amorphous Fe₇₀Co₁₈B₁₂", "nominal_atomic_percent": {"B": 12.0, "Co": 18.0, "Fe": 70.0}, "how_its_cells_were_made": "The learned potential PET-OMat-S 1.0 cooled 4 melts of about 100 atoms (starting temperature 2600 to 2800 K) at 71 to 78 K/ps, with its pressure corrected to DFT's, to 45% of their starting temperature, and then to 300 K in a few ps. VASP, in r²SCAN at one k-point, with collinear spin from a ferromagnetic start, then relaxed each glass's atoms and volume at 0 K. So fast a quench leaves more disorder than a real glass has, and the composition may really crystallise or unmix.", "cell": "Number 2 of 4. One cell's values scatter about the glass's.", "atoms_in_the_cell": {"B": 12, "Co": 18, "Fe": 70}, "structure": {"method": "A learned potential's quench, relaxed in r²SCAN by VASP.", "cubic_cell_side_angstrom": 10.336, "positions_angstrom": {"B": [[8.21, 7.71, 0.5], [1.23, 9.4, 6.38], [9.11, 2.21, 2.65], [6.77, 4.05, 7.84], [7.6, 0.43, 9.4], [5.86, 0.82, 6.62], [3.6, 0.86, 3.48], [3.93, 1.87, 10.18], [4.33, 6.96, 6.9], [5.46, 8.19, 9.82], [9.84, 6.52, 3.97], [0.4, 8.44, 9.21]], "Co": [[0.21, 4.56, 10.02], [7.37, 2.89, 3.95], [0.59, 3.28, 2.92], [4.8, 0.6, 1.84], [1.38, 7.65, 7.62], [3.53, 5.53, 8.25], [4.77, 3.32, 0.98], [7.0, 9.15, 5.19], [3.62, 4.49, 4.68], [4.47, 5.67, 2.67], [8.98, 9.29, 9.63], [6.18, 4.81, 4.36], [9.99, 5.87, 6.11], [0.39, 10.14, 8.08], [8.09, 10.1, 7.43], [10.29, 7.4, 0.53], [2.19, 8.72, 10.03], [1.21, 5.0, 7.83]], "Fe": [[2.13, 1.01, 9.59], [4.93, 9.39, 6.36], [1.95, 9.98, 4.4], [7.68, 1.27, 5.68], [5.57, 2.86, 6.03], [2.59, 9.6, 2.01], [9.87, 6.57, 8.63], [1.86, 6.28, 9.73], [2.91, 7.38, 3.71], [5.79, 0.91, 4.27], [1.39, 5.48, 3.99], [7.75, 6.39, 5.09], [5.93, 9.82, 8.43], [1.0, 2.7, 8.3], [6.71, 9.46, 0.44], [6.36, 7.61, 6.9], [6.36, 7.15, 3.19], [9.1, 4.55, 3.87], [9.33, 1.52, 9.23], [6.99, 3.63, 10.06], [9.04, 8.08, 6.8], [4.19, 5.57, 0.3], [8.75, 3.73, 1.38], [0.45, 2.45, 0.73], [6.36, 6.78, 0.79], [3.11, 3.43, 6.86], [4.54, 8.16, 1.5], [4.95, 6.94, 4.99], [2.29, 2.46, 4.24], [0.61, 8.09, 2.78], [8.29, 0.5, 3.52], [0.35, 0.63, 2.78], [4.42, 9.24, 3.9], [6.75, 1.99, 1.96], [6.6, 4.64, 2.04], [9.01, 3.89, 8.35], [9.8, 10.1, 5.47], [0.31, 5.47, 1.85], [2.64, 3.59, 9.79], [1.55, 1.26, 6.38], [3.9, 7.85, 8.64], [5.39, 5.15, 6.6], [0.48, 10.08, 0.54], [8.89, 9.07, 1.8], [9.83, 2.11, 4.64], [4.93, 3.55, 8.75], [8.81, 8.39, 4.03], [2.62, 1.77, 1.73], [5.97, 1.44, 10.09], [7.87, 5.83, 7.48], [4.27, 1.39, 8.03], [7.06, 1.99, 7.96], [2.98, 8.37, 5.88], [4.16, 10.0, 10.12], [6.56, 9.46, 2.72], [3.81, 1.06, 5.56], [2.82, 9.82, 7.75], [2.57, 4.25, 1.96], [9.56, 1.85, 6.95], [7.42, 7.76, 8.95], [8.05, 3.78, 6.08], [0.76, 7.77, 5.15], [0.72, 3.76, 5.88], [5.91, 5.87, 8.9], [8.36, 5.64, 10.29], [4.72, 2.89, 3.33], [2.4, 6.87, 1.55], [2.56, 5.95, 6.11], [8.53, 6.55, 2.31], [8.6, 0.96, 1.01]]}}, "density": {"method": "The volume that VASP's r²SCAN gave after the learned potential's quench.", "known_error": "Against 31 measured amorphous metals it was 3% high on average, and its root-mean-square error in a change was 9%.", "g_per_cm3": 7.67}}